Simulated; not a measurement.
{"formula": "MnFeI4", "space_group": "P-42c", "property": "relaxed structure and formation energy", "method": {"name": "r²SCAN+U+rVV10 (U = 1.7 eV on Mn and 2.5 eV on Fe)", "program": "our DFT code", "known_error": "On oxides and halides with a U in our tests, it missed measured formation enthalpies by 0.03 eV per atom and volumes by 2% on average. Its competing phases and elements may have used any of our builds. Put on one zero, their energies agreed within 0.13 meV per atom in nine of ten, but about one magnetic run in fifty ended in another state."}, "notes": ["A learned potential took the relaxation's first steps, and DFT finished it. No distortion of lower symmetry was looked for, except any that an order of spins or orbitals brings, so the crystal may be unstable against one.", "The values with spin–orbit coupling rest on a further run, with no atom moved and the spins started along c. All the others leave it out. In our tests on six compounds, our DFT code and VASP differed by 0.01 eV per atom on average in the coupling's effect on the formation energy.", "The hull is built from a list of measured and predicted phases of these elements, in the same method. Most of those were relaxed by a learned potential and then loosely by DFT, which in a few left the potential's cell as it was.", "The energies of the metals with a U, and of O₂, F₂ and Cl₂, each have a shift that is fitted to measured formation enthalpies.", "The formation energy is relative to Mn's fitted energy, Fe's fitted energy and solid I₂.", "Our list of phases has no other structure of this formula, so none was compared.", "In our tests on five chlorides and bromides, the gap in r²SCAN with a U was up to 1.5 eV too narrow.", "r²SCAN+U+rVV10 can choose the wrong magnetic order, or give one to a crystal that really has none."], "caution": "Some of these results are doubtful; see the notes after them.", "values": {"formation_energy_eV_per_atom": -0.585, "energy_above_hull_meV_per_atom": 54, "band_gap_eV": 2.17, "gap_is_direct": false, "least_direct_gap_eV": 2.29, "density_g_per_cm3": 4.51, "volume_Å3_per_atom": 37.98, "magnetic_order": "ferrimagnetic", "kind_of_order_is_decided_in_this_method": true, "net_moment_μB_per_formula_unit": 1.0, "formation_energy_with_spin_orbit_eV_per_atom": -0.568, "band_gap_with_spin_orbit_eV": 2.13, "dimensions_of_bonding": 3, "is_polar": false, "nearest_neighbours_Å": {"Fe–I": 2.66, "Mn–I": 2.72}, "neighbours": {"Mn": "4 I at 2.72 Å [MnI₄ tetrahedron]", "Fe": "4 I at 2.66 Å [FeI₄ tetrahedron]", "I": "1 Fe at 2.66 Å and 1 Mn at 2.72 Å (Fe–I–Mn 106°)"}, "lowest_mixture_of_other_formulas": [{"formula": "FeI2", "space_group": "C2/m", "share_of_atoms": 0.5, "formation_energy_eV_per_atom": -0.431, "structure_is_from": "the Materials Project"}, {"formula": "MnI2", "space_group": "P-3m1", "share_of_atoms": 0.5, "formation_energy_eV_per_atom": -0.848, "structure_is_from": "the Materials Project"}], "energy_above_that_mixture_meV_per_atom": 54}, "structure": {"cell": {"a": 6.151, "c": 12.048}, "sites": [["Mn", "2b", 0.5, 0, 0.25], ["Fe", "2e", 0, 0, 0], ["I", "8n", 0.2624, 0.245, 0.6235]], "relaxed_in": "r²SCAN+U+rVV10 (U = 1.7 eV on Mn and 2.5 eV on Fe)", "before_relaxation": {"source": "a calculated one from the Alexandria database", "space_group": "P-42c", "cell": {"a": 6.384, "c": 11.797}, "sites": [["Mn", "2b", 0.5, 0, 0.25], ["Fe", "2e", 0, 0, 0], ["I", "8n", 0.2389, 0.2484, 0.6211]]}}, "notes_on_the_results": {"notes": ["Through its 4 I, Mn shares corners with 4 Fe. Through its 4 I, Fe shares corners with 4 Mn.", "Occupations of the d shells' natural orbitals, out of 1 for each spin, with U = 2.5 eV on Fe and 1.7 eV on Mn: Mn, majority 1.00 × 4, 0.99 and minority 0.08 × 2, 0.07, 0.04, 0.03; Fe, majority 1.00 × 5 and minority 0.99, 0.11 × 2, 0.07, 0.06.", "The electrons with a U may settle in several states, and this is the lowest that a search found in this cell.", "The band gap is indirect, from M to Γ. Both edges of the gap belong to the majority spin. The least direct gap within one spin lies at M."]}, "run_times": {"relaxation_and_ground_state": ["The learned potential PET-OMat, first guess at the structure, which DFT may not use (12 atoms): 10 s on 4 vCPUs (Intel Xeon).", "Our DFT code, r²SCAN+U+rVV10 single point, 11 runs (12 atoms, spin-polarised): from 25 s (18 k-points, light settings) to 69 s (32 k-points) on 4 vCPUs (Intel Xeon), summing to 7.1 min.", "Our DFT code, r²SCAN+U+rVV10 single point, 3 runs (24 atoms, spin-polarised, light settings): from 16 s (8 k-points) to 30 s (9 k-points) on 16 vCPUs (Intel Xeon), summing to 67 s.", "Our DFT code, r²SCAN+U+rVV10 search for the lowest filling of the orbitals, 2 runs (12 atoms, 8 k-points, spin-polarised, light settings): 70 s to 3.6 min each on 4 vCPUs (Intel Xeon).", "Our DFT code, r²SCAN+U+rVV10 relaxation, 4 runs (12 atoms, spin-polarised): from 23 s (100 k-points, 2 steps) to 67 s (18 k-points, 7 steps) on 16 vCPUs (Intel Xeon), summing to 2.5 min.", "Our DFT code, r²SCAN+U+rVV10 single point with band energies, 4 runs (12 atoms, spin-polarised): from 17 s (16 k-points, bands at 12 k-points) to 35 s (100 k-points, bands at 5 k-points) on 16 vCPUs (Intel Xeon), summing to 1.7 min.", "Our DFT code, r²SCAN+U+rVV10+SOC single point with band energies (12 atoms, 16 k-points, bands at 12 k-points): 21 s on 16 vCPUs (Intel Xeon).", "Together these used 2.3 vCPU-hours."]}}